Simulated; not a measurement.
{"material": "amorphous SiO₂/largely crystalline HfO₂ with an oxide layer of 75% Rb and 25% Ge", "family": "dipole layers between amorphous silica and largely crystalline hafnia", "design": {"dopant": "Rb", "codopant": "Ge", "share": 25}, "added_cations_1e14_per_cm2": {"Ge": 1.81, "Rb": 5.44}, "method": "Learned potentials made this structure. NEP89 quenched the two films, and PET-MAD relaxed them, and then, with every mass set to 25 u, melted the middle of the stack at 5000 K, held it at 3200 K for 4.5 ps, cooled it to 1400 K in 9 ps and then to 100 K, and relaxed it. r²SCAN at 500 eV (PAW, Γ point, dipole correction) then relaxed it for up to 12 steps, towards 0.12 eV/Å. Atoms tagged 0 stayed where the potentials put them, and those tagged 2 moved as one body. The undoped stacks' and crystalline oxides' values were calculated beforehand in the DFT code, with the same PAW files. A threshold shift is the vacuum step of a blank, which is the same stack with a layer of HfO₂, less this stack's.", "check_against_measurements": "This method missed its check: for six elements, differences between mean shifts were 0.32 V off, where 0.25 was allowed and predicting no change gives 0.44. That supports a large change's direction, and not its size. The other quantities are unchecked. No measured shift was compared for Ge. No measured shift was compared for Rb.", "limits": "There is no silicon channel, gate metal or fixed charge, and the layer was put at the interface by hand. The potentials have no explicit long-range electrostatics. PET-MAD's energies favour large dipoles more than r²SCAN's do, so it probably exaggerates differences between layers. The slab's free faces can set its gap. The melt's height is fixed by an assumed volume for each oxide, which the added thickness mostly repeats.", "note": "This is one small glass. Its step scatters from glass to glass by 0.6 to 1.2 V, depending on the layer, so only the mean of many is a prediction. A state's shares are as the DFT code divides it among the atoms, and another division would give other shares.", "zero_of_the_shifts": "The blank only adds HfO₂ to HfO₂, which should shift nothing, yet its vacuum step lies 0.26 ± 0.05 V from that of the stack with no layer, for an unknown cause. So the zero of these shifts is unsure by about that much, and those from the blank were mostly more negative than the measured ones.", "threshold_shift_of_all_cells_V": {"mean": -1.638, "standard_error": 0.102, "cells": 123, "mean_from_the_stack_with_no_layer": -1.373}, "r2SCAN": {"vacuum_step_hafnia_less_silica_eV": -0.312, "slab_gap_eV": 4.057, "highest_filled_state_shares": {"Si": 0.0, "O": 0.96, "Hf": 0.04, "Rb": 0.0, "Ge": 0.0}, "lowest_empty_state_shares": {"Si": 0.13, "O": 0.6, "Hf": 0.11, "Rb": 0.12, "Ge": 0.04}, "threshold_shift_V": -1.228, "largest_force_left_eV_per_angstrom": 0.053, "dopants": {"Ge": {"effective_coordination_number": 3.9, "oxygen_bond_angstrom": 1.754, "share_of_its_oxygens_on_Si": 0.29, "share_of_its_oxygens_on_Hf": 0.43}, "Rb": {"effective_coordination_number": 5.94, "oxygen_bond_angstrom": 2.937, "share_of_its_oxygens_on_Si": 0.62, "share_of_its_oxygens_on_Hf": 0.38}}, "Si_O_Si_bridges": 46, "oxygens_on_one_Si": 5, "O_O_bonds": 0}, "structure_from_the_learned_potentials": {"cell_angstrom": [10.5, 10.5, 30.0], "elements": "Si O Si O O O O Si Si Si O Si Si O O O O O Si O O O Si Si O O Si O O Si Si O Si O O O O O Si O O Si O O O O O Si Si O O O O Si Si O O O O O O Si Si O O O O Si O Si O O O Hf Hf O Hf Hf O Hf Hf O O O O O O O O O Hf Hf Hf O O O O O O O Hf Hf Hf Hf O O O O Hf O O O Hf O O Hf O O O O O Hf O O O O O Hf O O O O Hf O Hf Hf Hf Hf O O O O O Hf O Rb O Ge O O Rb O Rb Rb O Rb Ge Rb O", "tags": "111110010000110110011101010101100001001110000101001011000001110010111011222111211211211111222111121211121212111112122212112122121112111112111221111111111111111", "positions_angstrom": [[6.846, 6.966, 10.108], [0.672, 0.334, 12.472], [2.904, 3.43, 10.495], [4.326, 10.401, 14.721], [7.226, 0.291, 10.118], [4.228, 0.771, 6.242], [3.615, 0.023, 8.596], [9.738, 6.188, 10.221], [8.544, 1.323, 6.358], [1.654, 8.799, 6.862], [7.317, 7.693, 6.339], [6.32, 3.353, 6.394], [7.69, 4.363, 11.148], [6.835, 3.129, 10.474], [10.498, 6.438, 8.783], [6.735, 5.664, 11.155], [9.081, 4.675, 10.358], [3.289, 8.769, 6.693], [4.272, 9.977, 7.212], [6.566, 8.404, 10.947], [3.285, 0.225, 12.377], [0.13, 4.412, 13.213], [1.027, 1.058, 6.073], [5.654, 3.15, 9.335], [3.034, 5.487, 8.259], [9.479, 2.489, 14.634], [7.544, 6.204, 6.982], [8.556, 7.242, 10.402], [8.376, 9.32, 8.222], [4.411, 9.886, 13.227], [9.47, 3.269, 13.212], [3.107, 3.1, 7.368], [0.102, 6.146, 7.203], [7.594, 2.522, 5.809], [7.888, 10.376, 5.942], [9.538, 2.157, 12.001], [9.104, 5.886, 6.675], [1.35, 9.315, 8.404], [2.031, 1.022, 11.826], [9.785, 0.216, 10.169], [0.369, 6.328, 11.403], [2.081, 4.222, 7.903], [1.308, 1.248, 7.679], [0.946, 4.78, 6.896], [2.177, 1.953, 5.295], [2.33, 2.636, 11.827], [8.712, 1.345, 8.002], [7.013, 9.848, 11.455], [7.343, 9.203, 6.942], [6.665, 4.953, 6.401], [4.009, 8.327, 13.035], [1.139, 9.95, 5.815], [8.438, 10.161, 12.314], [4.207, 5.649, 9.418], [8.544, 0.18, 9.126], [5.803, 9.532, 7.334], [6.145, 2.661, 7.872], [0.892, 7.412, 6.554], [7.179, 6.339, 8.56], [8.041, 3.993, 12.732], [1.71, 3.576, 9.385], [9.686, 0.572, 11.759], [2.012, 0.276, 8.79], [4.918, 3.121, 5.557], [4.259, 2.571, 10.023], [10.025, 1.533, 5.713], [1.823, 0.711, 10.274], [0.519, 6.038, 13.042], [5.332, 4.645, 8.932], [3.613, 2.255, 6.068], [4.98, 7.008, 9.738], [5.858, 10.3, 12.532], [2.02, 9.65, 22.856], [9.026, 7.979, 23.986], [0.287, 5.542, 22.378], [7.171, 4.451, 16.846], [8.966, 2.622, 21.778], [0.137, 2.071, 16.308], [9.035, 4.552, 22.884], [3.567, 4.214, 19.022], [5.386, 7.707, 20.154], [7.277, 6.734, 24.114], [10.268, 0.59, 17.513], [2.692, 7.739, 18.044], [5.524, 1.586, 23.56], [5.407, 2.195, 15.728], [4.362, 10.387, 17.619], [5.531, 7.142, 18.146], [2.09, 0.359, 19.237], [7.307, 1.123, 21.608], [3.767, 0.251, 23.393], [7.268, 0.25, 23.405], [5.523, 7.987, 23.98], [3.872, 6.121, 20.366], [3.827, 3.664, 21.238], [4.98, 5.645, 13.791], [0.164, 6.147, 20.435], [3.778, 9.173, 24.696], [3.819, 5.172, 17.209], [9.027, 1.582, 23.576], [0.154, 0.214, 19.506], [3.793, 1.185, 16.297], [4.011, 0.124, 19.567], [3.787, 5.545, 22.376], [0.227, 3.633, 21.365], [2.026, 1.586, 23.558], [7.222, 6.581, 20.418], [2.015, 7.08, 22.18], [7.389, 5.479, 18.528], [3.687, 1.119, 21.54], [5.535, 1.673, 19.837], [3.627, 8.734, 20.353], [2.051, 2.613, 21.744], [5.537, 4.559, 22.873], [5.689, 4.318, 19.062], [0.266, 0.248, 23.403], [5.517, 7.079, 22.174], [3.776, 6.732, 24.117], [0.275, 3.669, 17.354], [0.272, 9.168, 24.705], [8.781, 6.981, 18.265], [7.374, 0.633, 19.572], [7.266, 9.172, 24.705], [0.529, 8.648, 19.86], [2.036, 4.556, 22.875], [0.277, 6.728, 24.123], [7.26, 3.623, 21.412], [7.292, 5.543, 22.376], [9.176, 1.731, 19.902], [1.931, 2.999, 19.687], [3.65, 7.491, 15.587], [5.525, 9.652, 22.844], [6.04, 2.934, 17.485], [1.868, 5.442, 18.938], [0.3, 4.216, 19.294], [9.177, 7.668, 20.054], [5.54, 2.607, 21.734], [2.022, 7.982, 23.985], [8.801, 4.42, 19.332], [6.022, 9.555, 19.804], [0.463, 1.027, 21.524], [9.029, 7.076, 22.178], [9.02, 9.646, 22.859], [2.08, 7.322, 19.927], [3.949, 2.595, 17.834], [1.3, 9.226, 14.896], [1.895, 1.521, 15.664], [3.769, 6.77, 13.956], [7.294, 1.442, 17.771], [10.138, 6.944, 13.978], [0.668, 6.256, 16.466], [3.461, 4.949, 10.758], [5.122, 3.11, 13.17], [2.476, 8.018, 10.723], [2.118, 6.3, 13.402], [7.217, 10.46, 15.505], [3.988, 6.889, 17.231], [7.5, 6.145, 14.59], [8.745, 9.61, 19.698]]}, "structure_after_r2SCAN": {"cell_angstrom": [10.5, 10.5, 30.0], "elements": "Si O Si O O O O Si Si Si O Si Si O O O O O Si O O O Si Si O O Si O O Si Si O Si O O O O O Si O O Si O O O O O Si Si O O O O Si Si O O O O O O Si Si O O O O Si O Si O O O Hf Hf O Hf Hf O Hf Hf O O O O O O O O O Hf Hf Hf O O O O O O O Hf Hf Hf Hf O O O O Hf O O O Hf O O Hf O O O O O Hf O O O O O Hf O O O O Hf O Hf Hf Hf Hf O O O O O Hf O Rb O Ge O O Rb O Rb Rb O Rb Ge Rb O", "tags": "111110010000110110011101010101100001001110000101001011000001110010111011222111211211211111222111121211121212111112122212112122121112111112111221111111111111111", "positions_angstrom": [[6.826, 6.991, 10.096], [0.649, 0.361, 12.464], [2.89, 3.436, 10.491], [4.196, 10.452, 14.627], [7.216, 0.317, 10.097], [4.228, 0.771, 6.242], [3.615, 0.023, 8.596], [9.703, 6.193, 10.193], [8.544, 1.323, 6.358], [1.654, 8.799, 6.862], [7.317, 7.693, 6.339], [6.32, 3.353, 6.394], [7.654, 4.389, 11.098], [6.809, 3.139, 10.456], [10.498, 6.438, 8.783], [6.702, 5.688, 11.135], [9.031, 4.689, 10.287], [3.289, 8.769, 6.693], [4.272, 9.977, 7.212], [6.556, 8.436, 10.915], [3.268, 0.197, 12.235], [0.096, 4.415, 13.163], [1.027, 1.058, 6.073], [5.631, 3.151, 9.325], [3.034, 5.487, 8.259], [9.331, 2.501, 14.53], [7.544, 6.204, 6.982], [8.538, 7.26, 10.387], [8.376, 9.32, 8.222], [4.36, 9.897, 13.155], [9.418, 3.294, 13.13], [3.107, 3.1, 7.368], [0.102, 6.146, 7.203], [7.594, 2.522, 5.809], [7.888, 10.376, 5.942], [9.516, 2.182, 11.918], [9.104, 5.886, 6.675], [1.35, 9.315, 8.404], [2.001, 1.038, 11.801], [9.778, 0.184, 10.165], [0.343, 6.312, 11.349], [2.081, 4.222, 7.903], [1.308, 1.248, 7.679], [0.946, 4.78, 6.896], [2.177, 1.953, 5.295], [2.322, 2.648, 11.824], [8.712, 1.345, 8.002], [6.991, 9.879, 11.437], [7.343, 9.203, 6.942], [6.665, 4.953, 6.401], [4.022, 8.331, 12.941], [1.139, 9.95, 5.815], [8.413, 10.186, 12.3], [4.206, 5.652, 9.412], [8.544, 0.18, 9.126], [5.803, 9.532, 7.334], [6.145, 2.661, 7.872], [0.892, 7.412, 6.554], [7.179, 6.339, 8.56], [8.007, 4.031, 12.67], [1.699, 3.584, 9.378], [9.669, 0.588, 11.745], [2.012, 0.276, 8.79], [4.918, 3.121, 5.557], [4.238, 2.574, 10.006], [10.025, 1.533, 5.713], [1.772, 0.769, 10.243], [0.474, 6.044, 12.982], [5.322, 4.646, 8.913], [3.613, 2.255, 6.068], [4.975, 7.019, 9.706], [5.834, 10.317, 12.511], [1.727, 9.826, 22.693], [8.733, 8.155, 23.824], [-0.006, 5.718, 22.215], [6.9, 4.613, 16.693], [8.669, 2.802, 21.624], [-0.041, 2.106, 16.194], [8.743, 4.728, 22.721], [3.29, 4.326, 18.868], [5.102, 7.873, 20.013], [6.984, 6.91, 23.951], [10.008, 0.627, 17.355], [2.382, 7.849, 17.847], [5.232, 1.762, 23.398], [5.206, 2.311, 15.596], [4.13, 10.507, 17.495], [5.261, 7.278, 18.016], [1.815, 0.462, 19.063], [7.019, 1.315, 21.453], [3.474, 0.427, 23.23], [6.976, 0.426, 23.242], [5.231, 8.163, 23.817], [3.586, 6.285, 20.202], [3.534, 3.834, 21.083], [4.885, 5.654, 13.731], [-0.136, 6.308, 20.268], [3.486, 9.349, 24.534], [3.512, 5.3, 17.062], [8.734, 1.758, 23.414], [-0.115, 0.346, 19.372], [3.606, 1.288, 16.154], [3.732, 0.279, 19.432], [3.494, 5.721, 22.214], [-0.058, 3.797, 21.223], [1.733, 1.762, 23.396], [6.94, 6.736, 20.261], [1.722, 7.256, 22.017], [7.098, 5.65, 18.369], [3.405, 1.285, 21.376], [5.264, 1.856, 19.669], [3.33, 8.877, 20.166], [1.764, 2.781, 21.594], [5.244, 4.735, 22.71], [5.405, 4.476, 18.903], [-0.027, 0.424, 23.241], [5.224, 7.255, 22.011], [3.484, 6.908, 23.954], [0.049, 3.7, 17.238], [-0.021, 9.344, 24.542], [8.461, 7.174, 18.089], [7.101, 0.79, 19.44], [6.973, 9.348, 24.542], [0.242, 8.793, 19.698], [1.743, 4.732, 22.712], [-0.016, 6.904, 23.96], [6.97, 3.81, 21.249], [6.999, 5.719, 22.213], [8.911, 1.91, 19.746], [1.648, 3.091, 19.542], [3.546, 7.609, 15.453], [5.233, 9.828, 22.682], [5.794, 3.081, 17.348], [1.582, 5.545, 18.818], [0.013, 4.319, 19.156], [8.886, 7.823, 19.891], [5.256, 2.788, 21.573], [1.73, 8.158, 23.822], [8.526, 4.596, 19.153], [5.738, 9.718, 19.691], [0.185, 1.178, 21.364], [8.737, 7.252, 22.016], [8.727, 9.822, 22.696], [1.788, 7.46, 19.755], [3.683, 2.722, 17.662], [1.204, 9.229, 15.122], [1.706, 1.565, 15.524], [3.698, 6.803, 13.879], [7.052, 1.592, 17.64], [10.069, 6.959, 13.883], [0.426, 6.217, 16.342], [3.466, 4.949, 10.747], [5.134, 3.151, 13.085], [2.428, 8.007, 10.712], [2.067, 6.325, 13.308], [7.032, 10.488, 15.51], [3.734, 7.01, 17.108], [7.386, 6.277, 14.439], [8.463, 9.768, 19.573]]}, "run_times": ["melt and quench of 2 cells with the learned potential PET-MAD, 64 runs (159 atoms): 2,054 to 6,371 s each on 4 vCPUs (AMD EPYC, Intel Xeon).", "r²SCAN relaxation, 125 runs (159 atoms): 105 to 773 s each on 16 vCPUs (AMD EPYC, Intel Xeon).", "HSE06 single point, 4 runs (159 atoms): 440 to 1,208 s each on 16 vCPUs (AMD EPYC, Intel Xeon)."]}